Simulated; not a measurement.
{"formula": "Ba5Pt2Ge", "space_group": "I4/mcm", "property": "electric field gradients and quadrupole couplings", "method": {"name": "r²SCAN", "program": "dft", "known_error": "These runs use the DFT code's usual PAW data, as the ground state did."}, "notes": ["The gradients are for atoms at rest. Vzz is the tensor's principal value of largest size. A coupling is the size of eQVzz/h, for the isotope's tabulated quadrupole moment Q (Stone, IAEA, INDC(NDS)-0833, 2021). A site's number counts its element's sites in the structure's order.", "Spin–orbit coupling is left out, which can move the gradients at and beside Pt. In our tests it moved some heavy elements' by next to nothing, and Bi's in Bi₂Se₃ by over half.", "We haven't compared a gradient at Pt with measurement, so the known error doesn't cover it.", "The gradients are those of the magnetic state, whose order, uneven filling of the orbitals or slight distortion can give a site a gradient or an asymmetry that the structure's symmetry forbids. Where it makes a site's atoms differ, the largest is given. An NQR line leaves out the hyperfine field of that order, which would split it."], "caution": "Some of these results are doubtful; see the notes after them.", "structure": {"cell": {"a": 8.484, "c": 15.576}, "sites": [["Ba", "4c", 0, 0, 0], ["Ba", "16l", 0.1757, 0.6757, 0.1393], ["Pt", "8h", 0.3824, 0.8824, 0], ["Ge", "4a", 0, 0, 0.25]], "relaxed_in": "r²SCAN", "starting_structure": "a guess, made by putting other elements into another crystal's structure, and relaxing or resizing it with learned potentials"}, "values": {"sites": {"Ba1": {"Vzz_1e21_V_per_m2": 2.57, "asymmetry": 0.0, "isotope": "137Ba", "quadrupole_coupling_size_MHz": 14.7, "highest_NQR_line_MHz": 7.34}, "Ba2": {"Vzz_1e21_V_per_m2": 3.3, "asymmetry": 0.53, "isotope": "137Ba", "quadrupole_coupling_size_MHz": 18.8, "highest_NQR_line_MHz": 9.85}, "Pt": {"Vzz_1e21_V_per_m2": -19.4, "asymmetry": 0.21, "Vzz_axis": "at right angles to c (towards a neighbouring Pt)"}, "Ge": {"Vzz_1e21_V_per_m2": -0.43, "asymmetry": 0.0, "isotope": "73Ge", "quadrupole_coupling_size_MHz": 2.05, "highest_NQR_line_MHz": 0.342}}}, "ground_state": {"method": "r²SCAN", "program": "dft", "energy_above_hull_meV_per_atom": 36, "magnetic_order": "ferromagnetic", "kind_of_order_is_decided_in_this_method": false}, "notes_on_the_results": {"notes": ["The gradient at Pt is what is left of large parts that cancel.", "At Ba1, Ba2 and Ge, a coarser mesh of k-points may change the gradient by up to a quarter, or by 0.04 × 10²¹ V/m² where it is small.", "The remaining notes are on the crystal's structure and ground state.", "The magnetic order is undecided, since a rougher run with opposed spins, which are slight within the atomic spheres, ended near or below parallel spins and wasn't followed up. DFT often gives a metal weak moments that the real one lacks, so this one's may not be real."]}, "run_times": {"this_property": ["r²SCAN single point with electric field gradients (16 atoms, 392 k-points, spin-polarised): 2.0 min on 16 vCPUs (Intel Xeon).", "r²SCAN single point with electric field gradients on a coarser k-mesh as a check (16 atoms, 200 k-points, spin-polarised): 2.5 min on 4 vCPUs (Intel Xeon).", "Together these used 43 vCPU-minutes."]}}